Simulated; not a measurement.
{"formula": "Na3Dy2AcTe6", "space_group": "C2/m", "property": "effective masses", "method": {"name": "r²SCAN+rVV10 without spin–orbit coupling or phonons, as the bare bands' conductivity masses, averaged over each edge's carriers at 300 K", "program": "Our DFT code and BoltzTraP2 26.3.1", "known_error": "We have no test with 4f electrons in the core, and in our tests against HSE06 with spin–orbit coupling, r²SCAN's mean masses were 8% off for the electrons of 12 semiconductors and 13% off for the holes of nine, which were mostly too light."}, "notes": ["A carrier's mass is the harmonic mean over directions.", "The distance to the next band is the least at one k-point, among the states within 0.1 eV of the edge.", "Spin–orbit coupling on its heavy atoms can change the masses markedly.", "Real 4f levels, which are left out, can lie within the gap, and then take the place of a band edge.", "Coordinates of k are in the reciprocal axes of the conventional cell.", "The remaining notes are on the crystal's structure and ground state.", "Dy is calculated as trivalent, with its 4f electrons held in the core, so their moment and levels are left out. Its PAW file is pslibrary's, regenerated with an added f projector that was set by agreement with VASP.", "The gap in r²SCAN+rVV10 is typically 20 to 30% too narrow, by our tests.", "With spin–orbit coupling a gap in r²SCAN+rVV10 is usually too narrow, so it needn't be nearer the real one than the gap without.", "The ground state's values with spin–orbit coupling are our DFT code's without it, plus the changes that VASP finds in r²SCAN, since our DFT code can't add it with our PAW files that hold 4f electrons in the core."], "caution": "The crystal's structure or ground state is in some doubt; see the notes after the results.", "structure": {"cell": {"a": 7.812, "b": 13.54, "c": 7.878, "beta": 109.45}, "sites": [["Na", "2a", 0, 0, 0], ["Na", "4g", 0, 0.3387, 0], ["Dy", "4h", 0, 0.1676, 0.5], ["Ac", "2d", 0, 0.5, 0.5], ["Te", "4i", 0.2278, 0, 0.7404], ["Te", "8j", 0.243, 0.1762, 0.2594]], "relaxed_in": "r²SCAN+rVV10", "starting_structure": "a calculated one from the Alexandria database"}, "values": {"electron_mass_mₑ": 0.47, "electron_masses_by_direction_mₑ": {"along b": 0.41, "at 4° from the normal to the bc plane": 0.44, "at 4° from c": 0.6}, "electron_density_of_states_mass_mₑ": 1.0, "effective_density_of_conduction_states_at_300_K_per_cm3": 2.5e+19, "conduction_bottom_at": "zone-boundary point k = (0, 1, 0)", "distance_to_the_next_conduction_band_eV": 0.32, "hole_mass_mₑ": 0.78, "hole_masses_by_direction_mₑ": {"at 3° from a": 0.63, "along b": 0.69, "at 3° from the normal to the ab plane": 1.2}, "hole_density_of_states_mass_mₑ": 1.3, "effective_density_of_valence_states_at_300_K_per_cm3": 3.6e+19, "valence_top_at": "Γ", "distance_to_the_next_valence_band_eV": 0.0}, "ground_state": {"method": "r²SCAN+rVV10", "program": "our DFT code", "energy_above_hull_meV_per_atom": 12, "magnetic_order_without_4f_moments": "none"}, "notes_on_the_results": {"notes": ["The remaining notes are on the crystal's structure and ground state.", "The ground state's band edges weren't searched for again with spin–orbit coupling, so its gap with that may be too wide."]}, "run_times": {"this_property": ["Our DFT code, r²SCAN+rVV10 single point with band energies, 6 runs (12 atoms, 3×3×3 k-mesh): from 28 s (bands at 46 k-points) to 1.8 min (bands at 320 k-points) on 16 vCPUs (Intel Xeon), summing to 6.9 min.", "BoltzTraP2, band interpolation and Boltzmann transport (12 atoms, 6 bands, 811 irreducible k-points): 26 s on 4 vCPUs (Intel Xeon).", "Together these used 1.9 vCPU-hours."]}}